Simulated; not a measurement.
{"formula": "CuFe2S3", "space_group": "Pnma", "property": "the elastic constants, and the bulk, shear and Young's moduli", "method": {"name": "small strains, starting from the crystal as relaxed in vdW-DF3-opt2", "program": "VASP 6.6.1", "run_in": "vdW-DF3-opt2", "as_run": ["VASP strained the relaxed crystal, in vdW-DF3-opt2."], "in_general": "The cell is strained slightly along each independent direction, its atoms are relaxed, and the elastic constants are read from the stresses, in the ground state's own method and magnetic order. The moduli are Hill's means for a dense polycrystal at 0 K. They say how a perfect crystal gives at first, and nothing of when it yields or breaks. Our DFT code, VASP or ABINIT gives the forces and stresses, and our own scripts fit the constants to them. Outside our DFT code they also relax the atoms, and they correct VASP's stress for its cutoff."}, "notes": ["VASP strained the relaxed crystal, in vdW-DF3-opt2."], "values": {"bulk_modulus_in_GPa": null, "shear_modulus_in_GPa": null, "Young's_modulus_in_GPa": null}, "structure": {"cell": {"a": 6.193, "b": 10.812, "c": 6.255}, "sites": [["Cu", "4c", 0.1164, 0.25, 0.0749], ["Fe", "8d", 0.128, 0.0855, 0.5807], ["S", "4c", 0.2511, 0.25, 0.4122], ["S", "8d", 0.2326, 0.5828, 0.4029]], "relaxed_in": "vdW-DF3-opt2", "starting_structure": "a measured one from the Crystallography Open Database"}, "notes_on_the_results": {"notes": ["Stiffness: no result. A strained cell's calculation didn't finish."]}, "run_times": {"this_calculation": ["The learned potential PET-OMat, finite-difference Hessian to precondition DFT's relaxation, 4 runs (24 atoms): 13 to 14 s each on 4 vCPUs (AMD EPYC), summing to 54 s.", "VASP, vdW-DF3-opt2 relaxation in a fixed cell for the elastic constants, 3 runs (24 atoms, 540 k-points, spin-polarised): from 4.6 h (5 steps) to 6.7 h (6 steps) on 32 vCPUs, summing to 17 h.", "VASP, vdW-DF3-opt2 relaxation in a fixed cell for the elastic constants, unfinished (24 atoms, 540 k-points, spin-polarised): 10 h on 32 vCPUs (AMD EPYC).", "Together these used 857 vCPU-hours."]}}